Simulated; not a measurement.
{"formula": "Bi2MgSnO6", "space_group": "R3", "property": "Raman spectrum", "method": {"name": "harmonic modes at Γ, from force constants, Born charges and Raman tensors by perturbation theory in r²SCAN, with Placzek's formula for a powder's areas at 532 nm and 300 K, off resonance", "program": "The DFT code, with our own scripts for the modes, their symmetries and their areas", "known_error": "In our tests on 40 insulators, half of 110 measured Raman lines were met within 1.4%, and nine in ten within 7%; the line of largest area was the one that is measured strongest in 8 of 10 crystals (whose spectra we took from memory), and no efficiency was set against a measured one."}, "notes": ["Strongest means of largest area. Widths aren't calculated, and a narrow line may stand taller.", "Only a few kinds of bond are examined in naming a mode's motion, so it may also stretch others.", "Polar modes are given at their transverse frequencies, with only the Raman area that is scattered within about 15 cm⁻¹ of those. Their longitudinal and oblique waves scatter at other frequencies, and are left out of the lines, the total and the shares.", "The vibrations are calculated without spin–orbit coupling, which can shift them with such heavy atoms.", "The remaining notes are on the crystal's structure and ground state.", "With spin–orbit coupling a gap in r²SCAN is usually too narrow, so it needn't be nearer the real one than the gap without."], "caution": "Some of these results are doubtful; see the notes after them.", "values": {"lines_allowed_by_symmetry": 18, "strongest_line_cm-1": 77, "strongest_line_percent_of_area": 23, "strongest_line_efficiency_1e-9_per_cm_per_sr": 580, "total_efficiency_1e-9_per_cm_per_sr": 2500, "lines": [{"frequency_cm-1": 77, "symmetry": "E", "area_percent_of_strongest": 100, "kinetic_energy_and_motion": "Bi 85%"}, {"frequency_cm-1": 114, "symmetry": "A", "area_percent_of_strongest": 16, "kinetic_energy_and_motion": "Bi 83%"}, {"frequency_cm-1": 136, "symmetry": "E", "area_percent_of_strongest": 92, "kinetic_energy_and_motion": "Bi 45%, O 27%, Sn 25%"}, {"frequency_cm-1": 153, "symmetry": "A", "area_percent_of_strongest": 97, "kinetic_energy_and_motion": "O 45%, Bi 33%, Sn 17%"}, {"frequency_cm-1": 237, "symmetry": "A", "area_percent_of_strongest": 3, "kinetic_energy_and_motion": "O 65%, Sn 22%"}, {"frequency_cm-1": 248, "symmetry": "E", "area_percent_of_strongest": 9, "kinetic_energy_and_motion": "O 80%, Sn 18%"}, {"frequency_cm-1": 288, "symmetry": "E", "area_percent_of_strongest": 14, "kinetic_energy_and_motion": "O 73%, Sn 19%"}, {"frequency_cm-1": 292, "symmetry": "A", "area_percent_of_strongest": 4, "kinetic_energy_and_motion": "O 84%"}, {"frequency_cm-1": 319, "symmetry": "E", "area_percent_of_strongest": 24, "kinetic_energy_and_motion": "Mg 63%, O 29%; stretches Mg–O"}, {"frequency_cm-1": 324, "symmetry": "A", "area_percent_of_strongest": 11, "kinetic_energy_and_motion": "Mg 43%, O 32%, Sn 19%"}, {"frequency_cm-1": 327, "symmetry": "A", "area_percent_of_strongest": 19, "kinetic_energy_and_motion": "O 65%, Mg 29%"}, {"frequency_cm-1": 345, "symmetry": "E", "area_percent_of_strongest": 6, "kinetic_energy_and_motion": "O 86%"}, {"frequency_cm-1": 373, "symmetry": "E", "area_percent_of_strongest": 5, "kinetic_energy_and_motion": "O 97%"}, {"frequency_cm-1": 469, "symmetry": "E", "area_percent_of_strongest": 6, "kinetic_energy_and_motion": "O 94%; stretches Sn–O and Mg–O"}, {"frequency_cm-1": 472, "symmetry": "A", "area_percent_of_strongest": "<1", "kinetic_energy_and_motion": "O 98%"}, {"frequency_cm-1": 567, "symmetry": "E", "area_percent_of_strongest": 2, "kinetic_energy_and_motion": "O 93%; stretches Sn–O and Mg–O"}, {"frequency_cm-1": 571, "symmetry": "A", "area_percent_of_strongest": 3, "kinetic_energy_and_motion": "O 95%; stretches Sn–O and Mg–O"}, {"frequency_cm-1": 656, "symmetry": "A", "area_percent_of_strongest": 15, "kinetic_energy_and_motion": "O 100%; stretches Sn–O"}], "optical_modes_by_where_symmetry_allows_them": {"Raman and infrared": "9A + 9E"}, "mean_electronic_permittivity": 5.12}, "structure": {"cell": {"a": 5.7, "c": 14.234}, "sites": [["Bi", "3a", 0, 0, 0], ["Bi", "3a", 0, 0, 0.5003], ["Mg", "3a", 0, 0, 0.2188], ["Sn", "3a", 0, 0, 0.7154], ["O", "9b", 0.1027, 0.3617, 0.2823], ["O", "9b", 0.1046, 0.7502, 0.7821]], "relaxed_in": "r²SCAN", "starting_structure": "a calculated one, made by putting other elements into a structure from the Materials Project or the Crystallography Open Database and relaxing it with the learned potential PET-OMat"}, "ground_state": {"method": "r²SCAN", "program": "dft", "energy_above_hull_meV_per_atom": 31, "magnetic_order": "none"}, "notes_on_the_results": {"notes": ["The line at 153 cm⁻¹ is 97% as strong as the strongest, so a small error could make them change places.", "For the three strongest lines, the sites with at least 15% of the kinetic energy are: Bi2 (50%) and Bi1 (34%) in the E line at 77 cm⁻¹; Bi2 (32%), O2 (25%), O1 (21%) and Sn (17%) in the A line at 153 cm⁻¹; Bi1 (31%) and Sn (25%) in the E line at 136 cm⁻¹. An element's sites are numbered in the structure's order.", "A separate calculation of its harmonic spectrum, by frozen waves, found no imaginary mode at its own wavevectors.", "The remaining notes are on the crystal's structure and ground state.", "Without spin–orbit coupling, a wide gap in r²SCAN of an oxide of Bi is typically within about 10% of the measured edge of absorption."]}, "run_times": {"this_property": ["r²SCAN DFPT Γ-point phonons, permittivity and Born charges with their ground state (10 atoms, 4×4×4 k-mesh, further k-points of its own for the field's response): 15 s on 16 vCPUs (AMD EPYC).", "r²SCAN DFPT Raman tensors and χ⁽²⁾ with their ground state (10 atoms, 3×3×3 k-mesh, 5×5×5 k-mesh for the density and further k-points of its own for the field's response): 39 s on 16 vCPUs (AMD EPYC).", "Together these used 14 vCPU-minutes."]}}